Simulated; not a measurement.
{"property": "how strain changes a hop's barrier", "host": "wurtzite BeO", "formula": "BeO", "defect": "an interstitial F", "symbol": "F_i", "method": "Plane-wave PAW DFT, in a supercell of 224 sites with one k-point away from Γ, Gaussian smearing of 0.01 eV and no symmetry, at 0 K and without vibrations, dispersion or spin–orbit coupling. The starts are the lowest form and the highest saddle of the lowest path for long-range travel that a search with elastic bands had found in r²SCAN, without strain and with an older build. r²SCAN relaxed the atoms to 0.005 eV/Å without strain, and to 0.01 at each strain of the series. The saddle, to twice those forces, came from a minimum-mode search that tested its curvature and order once but not its ends, and was mostly followed by relaxations across that mode and our own Newton steps along it. HSE06 and PBEsol each moved the atoms again, without strain. Each method has its own lattice and elastic constants, and its cutoff's middle is 570 eV in r²SCAN, 510 eV in HSE06 and 510 eV in PBEsol. Each relaxed cell was searched for lower electronic states. A strained one starts from the unstrained structure and magnetic order, so another form may come lower under strain. Dipoles come from the stress less the perfect supercell's, averaged over the defect's own symmetry. Charged formation energies have Kumagai and Oba's correction, with r²SCAN's static permittivity and its slope in the strain. Their dipoles take the band edge's own slope, in place of the program's estimated offset. A barrier is a plain difference of energies.", "known_error": "This kind missed its check against measurements. The main methods missed five measured migration volumes, all small, by 93% of their mean size on average. Only one was in a host with a gap, germanium, where r²SCAN has the right sign but over twice the size. No saddle's anisotropy was checked. A migration volume can depend on the supercell's size, mostly in oxides and Ge. In r²SCAN a larger supercell changed 13 of 77 migration volumes by over 10% and 0.5 Å³, with a median of 19% among those. Ten of them were among the 32 in oxides, and two among the five in Ge.", "definitions": "Strain and stress are positive in tension. The conventional cell's a lies along x and its b in the plane of x and y, and tensors are listed as xx, yy, zz, yz, xz and xy. The elastic dipole is minus the formation energy's slope in the strain, with the atoms' chemical potentials fixed. The relaxation volume is that energy's slope in the pressure, where 1 Å³ is 6.24 meV/GPa. It's the crystal's change of volume at a fixed number of sites. An atom's listed neighbours are only its nearest, and may leave out bonds that are over about a tenth longer. A charged defect's values depend on where its electrons go, and have the Fermi level tied to the valence band's top unless they name the conduction band. Where a strain splits either edge, dipoles and slopes take its mean. The barrier is the saddle's energy over the lowest form's, which needn't lie beside it, and leaves out the defect's formation. The migration dipole is the saddle's less the mean over the lowest form's orientations, and a positive migration volume means that pressure raises the barrier. Under biaxial strain the crystal is a film on the named plane with a free face, and under uniaxial stress a bar along the named direction with free sides, both by linear elasticity. Slopes are for the printed orientation under each equivalent plane or direction. The series takes at each sign the one that lowers the energy most, as if the defect could turn, and does so for the form and the saddle separately, so it gives the easiest copy of this hop, which needn't be enough for long-range travel. The barrier's slopes hold only while a strain splits the lowest form's orientations by less than kT.", "notes": ["Another form lay within 0.15 eV of the lowest, and could fall below it under strain.", "This charge needn't be the stable one at a given Fermi level.", "Without strain, one such path runs only within one plane, or any equivalent one, and the search found none as low that spreads further."], "host_crystal": {"space_group": "P6_3mc", "a_b_c_Å": {"r²SCAN": [2.691, 2.691, 4.371], "HSE06": [2.684, 2.684, 4.357], "PBEsol": [2.692, 2.692, 4.371]}, "volume_per_atom_Å3": {"r²SCAN": 6.85, "HSE06": 6.8, "PBEsol": 6.86}, "bulk_modulus_GPa": {"r²SCAN": 225, "HSE06": 228, "PBEsol": 217}, "elastic_constants_in_r²SCAN_GPa": {"C11": 462, "C12": 125, "C13": 87, "C33": 501, "C44": 149, "C66": 168}, "band_gap_eV": {"r²SCAN": 8.56, "HSE06": 9.65, "PBEsol": 7.52}, "gap_under_pressure_meV_per_GPa": {"r²SCAN": 49.3, "HSE06": 50.0, "PBEsol": 48.1}}, "lowest_form": {"charge": -1, "net_spin_μB": 0, "structure_in_r²SCAN": {"point_group_within_0.1_Å": "3m", "in_words": "One F lies between the sites, with 3 Be at 1.57 Å.", "nearest_atoms_Å": ["F 0.00 0.00 0.00", "Be -1.30 -0.75 -0.47", "Be 1.30 -0.75 -0.47", "Be 0.00 1.50 -0.47"]}, "Bader_charges_and_volumes_in_r²SCAN": "F -0.97 e and 7.4 Å³; the perfect host's Be +1.76 e and 1.4 Å³; the perfect host's O -1.76 e and 12.3 Å³", "elastic_dipole_eV": {"r²SCAN": [19.7, 19.7, 16.9, 0.0, 0.0, 0.0], "HSE06": [19.8, 19.8, 17.2, 0.0, 0.0, 0.0], "PBEsol": [19.1, 19.1, 15.6, 0.0, 0.0, 0.0]}, "relaxation_volume_Å3": {"r²SCAN": 13.4, "HSE06": 13.3, "PBEsol": 13.2}, "relaxation_volume_with_the_Fermi_level_at_the_conduction_band_Å3": {"r²SCAN": 5.5, "HSE06": 5.3, "PBEsol": 5.5}}, "saddle": {"charge": -1, "net_spin_μB": 0, "structure_in_r²SCAN": {"point_group_within_0.1_Å": "m", "in_words": "One F lies between the sites, with 1 Be at 1.42 Å and 1 Be at 1.65 Å. One Be has 1 F at 1.42 Å and 3 O at 1.64 to 1.70 Å, and lies 0.57 Å from a site of Be, which in the perfect crystal has 4 neighbours at a mean 1.65 Å. One O lies between the sites, with 4 Be at 1.54 to 1.68 Å. A site of O, which in the perfect crystal has 4 neighbours at a mean 1.65 Å, is empty, with 1 Be at 1.51 Å, 2 Be at 1.78 Å and 1 Be at 2.21 Å from its middle. The host's other largest moves are O by 0.38 Å, O by 0.32 Å and O by 0.32 Å.", "nearest_atoms_Å": ["Be 0.00 0.00 -1.70", "F 0.00 -0.40 -0.33", "O 0.00 0.30 1.51", "Be 0.00 -1.31 1.05", "Be 1.39 0.94 1.26", "Be -1.39 0.94 1.26", "Be 0.00 0.12 3.08", "O -1.37 0.89 -1.79", "O 1.37 0.89 -1.79", "O 0.00 -1.68 -1.98", "O -1.57 0.99 2.89", "O 1.57 0.99 2.89"]}, "Bader_charges_and_volumes_in_r²SCAN": "F -0.93 e and 9.2 Å³; Be +1.76 e and 1.3 Å³; O -1.74 e and 10.7 Å³", "elastic_dipole_eV": {"r²SCAN": [17.4, 17.6, 28.4, 5.0, 0.0, 0.0], "HSE06": [17.6, 17.8, 28.8, 5.0, 0.0, 0.0], "PBEsol": [17.0, 17.1, 26.3, 4.5, 0.0, 0.0]}, "relaxation_volume_Å3": {"r²SCAN": 15.1, "HSE06": 15.1, "PBEsol": 14.8}, "relaxation_volume_with_the_Fermi_level_at_the_conduction_band_Å3": {"r²SCAN": 7.2, "HSE06": 7.0, "PBEsol": 7.1}}, "hop": {"largest_moves_between_its_ends": "F by (-2.3, -0.2, -0.2) Å", "barrier_eV": {"r²SCAN": 0.53, "HSE06": 0.49, "PBEsol": 0.51}, "migration_dipole_eV": {"r²SCAN": [-2.3, -2.1, 11.5, 5.0, 0.0, 0.0], "HSE06": [-2.1, -2.0, 11.6, 5.0, 0.0, 0.0], "PBEsol": [-2.0, -2.0, 10.8, 4.5, 0.0, 0.0]}, "migration_volume_Å3": {"r²SCAN": 1.7, "HSE06": 1.7, "PBEsol": 1.6}, "slopes_of_the_barrier": {"meV_per_%_of_biaxial_strain": {"(0 0 1)": {"r²SCAN": 83, "HSE06": 83, "PBEsol": 81}}, "meV_per_%_of_strain_under_uniaxial_stress": {"[1 0 0]": {"r²SCAN": 33, "HSE06": 32, "PBEsol": 30}, "[1 1 0], [0 1 0]": {"r²SCAN": 31, "HSE06": 31, "PBEsol": 30}}}, "classical_rates_with_an_assumed_prefactor_of_1e13_per_s": {"at_400_°C": {"log10_of_hops_per_s": {"r²SCAN": 9.1, "HSE06": 9.3, "PBEsol": 9.1}, "factor_at_1_GPa_of_pressure": {"r²SCAN": 0.83, "HSE06": 0.83, "PBEsol": 0.84}, "range_of_the_methods_in_decades": 0.3}}}, "agreement_of_the_methods": "Each of the defect's volumes and slopes has 3 methods. Of the 8 that aren't close to zero, they agree on every sign, and their range is a median 3% of the largest size.", "series_in_r²SCAN": {"hydrostatic_pressure": {"volume_change_%": [-1.5, 0.0, 1.5], "pressure_GPa": [3.47, 0.0, -3.27], "lowest_form": {"mean_distance_from_F_to_its_3_nearest_Be_Å": [1.57, 1.575, 1.58]}, "saddle": {"mean_distance_from_F_to_its_1_nearest_Be_Å": [1.42, 1.423, 1.426]}, "barrier_eV": [0.561, 0.526, 0.49]}, "biaxial_strain_on_(0 0 1)": {"strain_%": [-2.0, -1.0, 0.0, 1.0, 2.0], "stress_GPa": [-12.19, -5.82, 0.0, 5.32, 10.16], "volume_change_per_unit_strain": 1.65, "lowest_form": {"mean_distance_from_F_to_its_3_nearest_Be_Å": [1.563, 1.569, 1.575, 1.581, 1.587]}, "saddle": {"mean_distance_from_F_to_its_1_nearest_Be_Å": [1.413, 1.417, 1.423, 1.429, 1.436]}, "barrier_eV": [0.346, 0.439, 0.526, 0.604, 0.671]}, "uniaxial_stress_along_[1 0 0]_unless_another_is_named": {"strain_%": [-1.0, 0.0, 1.0], "stress_GPa": [-4.33, 0.0, 4.08], "volume_change_per_unit_strain": 0.62, "lowest_form": {"mean_distance_from_F_to_its_3_nearest_Be_Å": [1.573, 1.575, 1.577]}, "saddle": {"direction": ["[1 0 0]", null, "[1 1 0]"], "mean_distance_from_F_to_its_1_nearest_Be_Å": [1.421, 1.423, 1.425]}, "barrier_eV": [0.489, 0.526, 0.553]}}, "run_times": ["r²SCAN relaxation and search for lower states of the perfect supercell, in the DFT code (224 atoms): 176 s on 8 vCPUs (AMD EPYC).", "r²SCAN relaxation and search for lower states, in the DFT code (225 atoms): 401 s on 8 vCPUs (Intel Xeon).", "r²SCAN relaxations and searches for lower states under strain of the perfect supercell, in the DFT code, 4 runs (224 atoms): 253 to 613 s each on 8 vCPUs (AMD EPYC).", "r²SCAN relaxations and searches for lower states under strain, in the DFT code (225 atoms): 805 s on 8 vCPUs (Intel Xeon).", "r²SCAN saddle search and search for lower states, in the DFT code (225 atoms): 612 s on 8 vCPUs (Intel Xeon).", "r²SCAN saddle searches and searches for lower states under strain, in the DFT code (225 atoms): 1,564 s on 8 vCPUs (Intel Xeon).", "HSE06 relaxation and search for lower states of the perfect supercell, in the DFT code (224 atoms): 24 s on one H200.", "HSE06 relaxation and search for lower states, in the DFT code (225 atoms): 25 s on one H200.", "HSE06 saddle search and search for lower states, in the DFT code (225 atoms): 30 s on one H200.", "PBEsol relaxation and search for lower states of the perfect supercell, in the DFT code (224 atoms): 72 s on 8 vCPUs (AMD EPYC).", "PBEsol relaxation and search for lower states, in the DFT code (225 atoms): 97 s on 8 vCPUs (Intel Xeon).", "PBEsol saddle search and search for lower states, in the DFT code (225 atoms): 94 s on 8 vCPUs (Intel Xeon)."]}